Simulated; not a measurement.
{"formula": "Y2Zn2In", "space_group": "P4/mbm", "property": "relaxed structure and formation energy", "method": {"name": "r²SCAN", "program": "dft", "known_error": "On alloys and other crystals with few anions or none in our tests, it missed measured formation enthalpies by 0.05 eV per atom and volumes by 1.5% on average. Its competing phases and elements may have used any of our builds. Put on one zero, their energies agreed within 0.13 meV per atom in nine of ten, but about one magnetic run in fifty ended in another state."}, "notes": ["A learned potential took the relaxation's first steps, and DFT finished it. No distortion of lower symmetry was looked for, except any that an order of spins or orbitals brings, so the crystal may be unstable against one.", "The hull is built from a list of measured and predicted phases of these elements, in the same method. Most of those were relaxed by a learned potential and then loosely by DFT, which in a few left the potential's cell as it was.", "In our tests the cohesive energies of 22 transition metals missed by 0.4 eV per atom on average, and a compound carries its elements' errors in proportion.", "The states at the Fermi level are averaged over about 0.1 eV.", "The formation energy is relative to hcp Y (ferromagnetic in r²SCAN, unlike the real metal; the moments lower that metal by about 40 meV per Y atom), hcp Zn and tetragonal In."], "caution": "Some of these results are doubtful; see the notes after them.", "values": {"formation_energy_eV_per_atom": -0.517, "energy_above_hull_meV_per_atom": 12, "cohesive_energy_eV_per_atom": 3.23, "band_gap_eV": 0.0, "states_at_fermi_level_per_eV_per_atom": 0.69, "unenhanced_sommerfeld_coefficient_mJ_per_K2_per_mol_of_atoms": 1.63, "density_g_per_cm3": 6.2, "volume_Å3_per_atom": 22.68, "magnetic_order": "none", "dimensions_of_bonding": 3, "is_polar": false, "nearest_neighbours_Å": {"Zn–Zn": 2.5, "Zn–In": 2.85, "Y–Zn": 3.02}, "neighbours": {"Y": "6 Zn (2 at 3.02 and 4 at 3.08 Å), 4 In at 3.45 Å and 5 Y (1 at 3.51 and 4 at 3.76 Å)", "Zn": "1 Zn at 2.50 Å, 2 In at 2.85 Å and 6 Y (2 at 3.02 and 4 at 3.08 Å)", "In": "4 Zn at 2.85 Å and 8 Y at 3.45 Å [cuboctahedron]"}, "lowest_mixture_of_other_formulas": [{"formula": "YZn2", "space_group": "Imma", "share_of_atoms": 0.45, "formation_energy_eV_per_atom": -0.453, "structure_is_by_analogy": true}, {"formula": "YZnIn", "space_group": "P6_3mc", "share_of_atoms": 0.3, "formation_energy_eV_per_atom": -0.593, "structure_is_by_analogy": true}, {"formula": "Y3In2", "space_group": "I4/mcm", "share_of_atoms": 0.25, "formation_energy_eV_per_atom": -0.592, "structure_is_by_analogy": true}], "energy_above_that_mixture_meV_per_atom": 12}, "structure": {"cell": {"a": 7.184, "c": 4.394}, "sites": [["Y", "4g", 0.1728, 0.6728, 0], ["Zn", "4h", 0.3769, 0.8769, 0.5], ["In", "2b", 0, 0, 0.5]], "relaxed_in": "r²SCAN", "before_relaxation": {"source": "a calculated one from the Open Quantum Materials Database", "space_group": "P4/mbm", "cell": {"a": 7.273, "c": 4.332}, "sites": [["Y", "4g", 0.172, 0.672, 0], ["Zn", "4h", 0.3762, 0.8762, 0.5], ["In", "2b", 0, 0, 0.5]]}}, "notes_on_the_results": {"notes": ["Another structure of this formula, one from Alexandria in space group Cmmm, lies 4 meV per atom above the crystal, which counts as a tie, and has nearly the same volume.", "The relaxed crystal is itself among the listed phases, one from OQMD.", "No lower state came from starting with parallel or opposed spins."]}, "run_times": {"relaxation_and_ground_state": ["The learned potential PET-MAD, first guess at the structure, which DFT may not use (10 atoms): 13 s on 4 vCPUs (AMD EPYC).", "r²SCAN single point, 10 runs: from 7 s (10 atoms, 144 k-points, light settings) to 30 s (10 atoms, 144 k-points, spin-polarised, light settings) on 4 vCPUs (AMD EPYC), summing to 3.0 min.", "r²SCAN single point (20 atoms, 72 k-points, spin-polarised, light settings): 13 s on 16 vCPUs (AMD EPYC).", "r²SCAN relaxation (10 atoms, 160 k-points, 5 steps): 20 s on 4 vCPUs (AMD EPYC).", "r²SCAN relaxation (10 atoms, 384 k-points, 5 steps): 11 s on 16 vCPUs (AMD EPYC).", "r²SCAN single point with band energies (10 atoms, 192 k-points, bands at 118 k-points): 9 s on 16 vCPUs (AMD EPYC).", "Together these used 23 vCPU-minutes."]}}